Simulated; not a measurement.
{"formula": "BiInSe3", "space_group": "Cmc2_1", "property": "Seebeck coefficient against doping and temperature", "of": {"carriers": "holes"}, "method": {"name": "Boltzmann equation at a constant relaxation time, on HSE06's bands with spin–orbit coupling, as our own script fitted them to its levels and r²SCAN's", "program": "The DFT code and BoltzTraP2 26.3.1", "known_error": "In our tests on 16 doped crystals with gaps under 1 eV in r²SCAN, it missed 66 measured coefficients by 20 μV/K in the median, and nine in ten by under 70. Our checks add no k-points between the lines that a note describes, so a value can occasionally be off by several times what they show, above all where many bands cross near an edge, as in a supercell."}, "notes": ["Each mass is that of one parabolic band with as many holes and the same conductivity or Seebeck coefficient.", "The values without an axis are for grains of all orientations side by side.", "While one sign of carrier conducts, the coefficient depends on how the relaxation time changes with energy, and not on its length. The second set of values has scattering in proportion to the density of states, which in doped crystals missed measurements by more, nearly always falling short, and sometimes had the wrong sign.", "The highest power factor is sought among the dopings of 10¹⁷ to 10²¹ per cm³ that give the coefficient the carriers' own sign, and leave the Fermi level within 0.5 eV of the gap.", "Doping only moves the Fermi level in the static crystal's bands, which is crude at 10²¹ per cm³. Phonon drag and polarons are left out, and whether the crystal can be so doped or so heated isn't calculated.", "The remaining notes are on the crystal's structure and ground state.", "Without spin–orbit coupling, the gap in r²SCAN+rVV10 of a compound of Pb, Bi or Po can be far wider than the real one, as it is in PbTe and Bi₂Te₃.", "With spin–orbit coupling a gap in r²SCAN+rVV10 is usually too narrow, so it needn't be nearer the real one than the gap without."], "caution": "The crystal's structure or ground state is in some doubt; see the notes after the results.", "structure": {"cell": {"a": 3.973, "b": 20.005, "c": 7.055}, "sites": [["Bi", "4a", 0, 0.1527, 0], ["In", "4a", 0, 0.3497, 0.0138], ["Se", "4a", 0, 0.0824, 0.3436], ["Se", "4a", 0, 0.2397, 0.6437], ["Se", "4a", 0, 0.4256, 0.3335]], "relaxed_in": "r²SCAN+rVV10", "starting_structure": "a calculated one from the Alexandria database"}, "values": {"net_doping_per_cm3": [1e+18, 1e+19, 1e+20, 1e+21], "seebeck_coefficient_microvolt_per_K": {"300 K": [469, 284, 158, 55], "600 K": [632, 435, 253, 97], "900 K": [689, 500, 307, 129]}, "seebeck_coefficient_with_scattering_by_density_of_states_microvolt_per_K": {"300 K": [366, 175, 33, 18], "600 K": [494, 298, 124, 38], "900 K": [531, 381, 194, 63]}, "seebeck_coefficient_by_axis_microvolt_per_K": {"a": {"300 K": [506, 321, 188, 61], "600 K": [662, 465, 276, 102], "900 K": [706, 516, 320, 132]}, "b": {"300 K": [464, 279, 152, 27], "600 K": [614, 418, 235, 81], "900 K": [670, 488, 296, 132]}, "c": {"300 K": [441, 253, 122, 51], "600 K": [593, 398, 221, 92], "900 K": [665, 475, 284, 121]}}, "conductivity_over_relaxation_time_1e18_per_ohm_m_s": {"300 K": [0.052, 0.51, 4.6, 32], "600 K": [0.04, 0.4, 3.8, 28], "900 K": [0.032, 0.31, 3.0, 24]}, "conductivity_over_relaxation_time_by_axis_1e18_per_ohm_m_s": {"a": {"300 K": [0.059, 0.6, 6.6, 62], "600 K": [0.062, 0.62, 6.2, 53], "900 K": [0.054, 0.54, 5.3, 46]}, "b": {"300 K": [0.024, 0.24, 2.1, 11], "600 K": [0.017, 0.17, 1.6, 9.6], "900 K": [0.013, 0.12, 1.2, 8.6]}, "c": {"300 K": [0.073, 0.7, 5.1, 23], "600 K": [0.041, 0.41, 3.5, 21], "900 K": [0.028, 0.28, 2.6, 18]}}, "undoped_seebeck_coefficient_microvolt_per_K": {"600 K": -352, "900 K": -242}, "undoped_seebeck_coefficient_with_scattering_by_density_of_states_microvolt_per_K": {"600 K": -861, "900 K": -581}, "undoped_seebeck_coefficient_by_axis_microvolt_per_K": {"a": {"600 K": -337, "900 K": -210}, "b": {"600 K": -639, "900 K": -422}, "c": {"600 K": null, "900 K": -161}}, "undoped_conductivity_over_relaxation_time_1e18_per_ohm_m_s": {"600 K": 5.6e-05, "900 K": 0.0048}, "undoped_conductivity_over_relaxation_time_by_axis_1e18_per_ohm_m_s": {"a": {"600 K": 8.4e-05, "900 K": 0.0078}, "b": {"600 K": 4e-05, "900 K": 0.003}, "c": {"600 K": 4.3e-05, "900 K": 0.0037}}, "undoped_carriers_of_each_sign_per_cm3": {"600 K": 440000000000000.0, "900 K": 5e+16}, "fermi_level_below_the_valence_band_top_eV": {"300 K": [-0.07, 0.0, 0.09, 0.22], "600 K": [-0.22, -0.1, 0.03, 0.21], "900 K": [-0.41, -0.23, -0.05, 0.18]}, "conductivity_mass_in_electron_masses": {"300 K": [0.54, 0.55, 0.61, 0.88], "600 K": [0.7, 0.71, 0.75, 1.0], "900 K": [0.89, 0.9, 0.93, 1.2]}, "seebeck_mass_in_electron_masses": {"300 K": [0.83, 0.89, 1.4, 1.9], "600 K": [1.5, 1.5, 1.6, 1.7], "900 K": [1.6, 1.6, 1.7, 1.7]}, "highest_power_factor_over_relaxation_time_1e10_W_per_m_K2_s": {"300 K": 15, "600 K": 33, "900 K": 44}, "doping_at_that_power_factor_per_cm3": {"300 K": 3e+20, "600 K": 4e+20, "900 K": 5e+20}, "seebeck_coefficient_at_that_power_factor_microvolt_per_K": {"300 K": 110, "600 K": 155, "900 K": 174}, "gap_of_these_bands_eV": 1.15}, "ground_state": {"method": "r²SCAN+rVV10", "program": "dft", "energy_above_hull_meV_per_atom": 24, "magnetic_order": "none"}, "notes_on_the_results": {"notes": ["The bands are r²SCAN's, corrected by a fit to HSE06's own levels at 42 k-points. Near the edges the fit misses a point that is left out of it by about 3 meV, on average.", "The bands have a gap of 1.15 eV, against a gap of 0.96 eV in r²SCAN with spin–orbit coupling.", "Within 0.3 eV of their top, the valence bands have maxima at a point near k = (0.2, 0.99, 0) (2 valleys, in one spin–orbit branch), at a point near k = (0.11, 0.99, 0.35) (4 valleys, in one spin–orbit branch, 0.08 eV lower), at a point near k = (0.2, 0.99, 0) (2 valleys, in one spin–orbit branch, 0.11 eV lower), at a point near k = (0.11, 0.99, 0.33) (4 valleys, in one spin–orbit branch, 0.12 eV lower) and further off at other points. Here k is in the reciprocal axes of the conventional cell. Valleys with a barrier of under 15 meV between them count as one. Where the coupling parts the spins, a valley that is named for a point may lie beside it. Where two bands cross, the interpolation can make the crossing look like a valley.", "The sums count the calculated bands' states within 1.2 eV of the band edges, with BoltzTraP2's limit on the Fermi function's argument (fd._FD_XMAX) set to 60. For the second set, our script finds the mean squared velocity at each energy in bins of 0.005 meV, on up to eight randomly shifted k-meshes.", "BoltzTraP2 interpolated the bands from 1,403 k-points that symmetry leaves distinct, and misses further points near the edges by about 1 meV. The crystal's lattice planes lie up to 10.0 Å apart, so each k-point near a band edge was put on a line of 16 across the zone, at right angles to those planes. As a check, the sums were repeated with lines of half as many, and with a Fourier series that is smoother from one line to the next, each time with other random shifts. That changes the given tables of Seebeck coefficients and conductivities by 5% or less, with a coefficient's size taken as at least 86 μV/K and at most 500. Any that it changes by over 5%, or doesn't give, is null, as is an axis's coefficient wherever its conductivity is. So is any mass or power factor that rests on one, or itself changes by over 10%, or whose best doping isn't settled.", "At 900 K and light doping, the undoped crystal's own electrons and holes shrink the second set's values. Those values then hang on the gap.", "The undoped values hang on the gap, and the coefficient above all on the assumption that electrons and holes have the same relaxation time. At 600 and 900 K they hold only for a perfect crystal, since a real one's defects can outnumber so few carriers. At 300 K so few carriers cross the gap that they aren't given.", "The remaining notes are on the crystal's structure and ground state.", "Another structure of this formula, one built by analogy in space group P2_1/m, lies 22 meV per atom below the crystal."]}, "run_times": {"this_property": ["r²SCAN single point, 2 runs (10 atoms): 12 s (36 k-points) and 31 s (144 k-points) on 4 vCPUs (AMD EPYC).", "r²SCAN single point with band energies, 2 runs (10 atoms, 36 k-points): 19 s (bands at 15 k-points) and 38 s (bands at 66 k-points) on 4 vCPUs (AMD EPYC).", "r²SCAN+SOC single point with band energies, 9 runs (10 atoms, 36 k-points): from 14 s (bands at 6 k-points) to 59 s (bands at 89 k-points) on 16 vCPUs (AMD EPYC), summing to 5.4 min.", "Gaussian-process model of a hybrid's correction to the bands, 3 runs: 2 s each on 4 vCPUs (AMD EPYC), summing to 6 s.", "HSE06+SOC single point with band energies, 5 runs (10 atoms, 36 k-points, bands at 6 k-points, light settings): 2.0 to 2.4 min each on 32 vCPUs (AMD EPYC), summing to 11 min.", "r²SCAN+SOC single point with band energies, 11 runs (10 atoms, 36 k-points, bands at 93 k-points): 61 s to 5.2 min each on 16 vCPUs (Intel Xeon), summing to 27 min.", "BoltzTraP2, band interpolation and Boltzmann transport, 3 runs (10 atoms, 20 bands): from 40 s (1,403 irreducible k-points) to 59 s (758 irreducible k-points) on 4 vCPUs (AMD EPYC), summing to 2.6 min.", "BoltzTraP2, band interpolation and search for valleys (10 atoms, 20 bands, 386 irreducible k-points): 18 s on 4 vCPUs (AMD EPYC).", "Together these used 15 vCPU-hours."]}}